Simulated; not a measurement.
{"formula": "Ca6Pt2N", "space_group": "P2_1/c", "property": "Bader charges", "method": {"name": "r²SCAN, with Bader's analysis of the density", "program": "our DFT code", "known_error": "In our tests on over 100 crystals, our DFT code's and VASP's mean charges of an element differed by 0.01 e in the median, and by about 0.3 e at most, in perchlorates, where our DFT code's match a calculation with all the electrons."}, "notes": ["A Bader charge is not an oxidation state: in a salt it's usually smaller, and in an alloy it also counts how the atoms share the space.", "Our own script averages the atoms' charges, and gives any maximum of the density on a bond between two like atoms of a non-metal or metalloid to those atoms.", "Electrons between the atoms, as in an electride, count as an atom's unless the density has a maximum there.", "The values leave out spin–orbit coupling."], "values": {"mean_charges_e": {"Ca": 1.26, "Pt": -2.78, "N": -2.03}, "mean_basin_volumes_Å3": {"Ca": 17.0, "Pt": 54.8, "N": 19.9}}, "structure": {"cell": {"a": 6.589, "b": 7.535, "c": 11.341, "beta": 124.73}, "sites": [["Ca", "4e", 0.1256, 0.0355, 0.2409], ["Ca", "4e", 0.2073, 0.708, 0.0575], ["Ca", "4e", 0.3611, 0.1537, 0.0572], ["Pt", "4e", 0.285, 0.1056, 0.7479], ["N", "2a", 0, 0, 0]], "relaxed_in": "r²SCAN", "starting_structure": "a calculated one from the Alexandria database"}, "ground_state": {"method": "r²SCAN", "program": "our DFT code", "energy_above_hull_meV_per_atom": 23, "magnetic_order": "none"}, "run_times": {"this_property": ["Our DFT code, r²SCAN single point with Bader charges (18 atoms, 200 k-points): 29 s on 16 vCPUs (AMD EPYC)."]}}